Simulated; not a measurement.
{"formula": "SrAg7F12", "space_group": "Cm", "property": "Bader charges", "method": {"name": "r²SCAN, with Bader's analysis of the density", "program": "our DFT code", "known_error": "In our tests on over 100 crystals, our DFT code's and VASP's mean charges of an element differed by 0.01 e in the median, and by about 0.3 e at most, in perchlorates, where our DFT code's match a calculation with all the electrons."}, "notes": ["Sites are numbered by element in the order of the structure's list, and are given only where an element's atoms differ by 0.05 e or more.", "A Bader charge is not an oxidation state: in a salt it's usually smaller, and in an alloy it also counts how the atoms share the space.", "Our own script averages the atoms' charges, and gives any maximum of the density on a bond between two like atoms of a non-metal or metalloid to those atoms.", "Electrons between the atoms, as in an electride, count as an atom's unless the density has a maximum there.", "The remaining notes are on the crystal's structure and ground state.", "Without a U, r²SCAN can turn an insulating oxide or halide with moments into a metal.", "r²SCAN can give a metal moments that are too large, or that the real one lacks, and can choose the wrong order."], "caution": "The crystal's structure or ground state is in some doubt; see the notes after the results.", "values": {"mean_charges_e": {"Ag": 0.98, "Sr": 1.75, "F": -0.72}, "charges_of_unlike_sites_e": {"Ag1": 0.76, "Ag2": 0.83, "Ag3": 0.83, "Ag4": 1.05, "Ag5": 1.18, "F1": -0.77, "F2": -0.72, "F3": -0.77, "F4": -0.7, "F5": -0.71, "F6": -0.7, "F7": -0.71, "F8": -0.71}, "mean_basin_volumes_Å3": {"Ag": 18.2, "Sr": 16.5, "F": 13.1}}, "structure": {"cell": {"a": 11.342, "b": 8.696, "c": 8.218, "beta": 131.95}, "sites": [["Ag", "2a", 0, 0, 0], ["Ag", "2a", 0.0107, 0, 0.4388], ["Ag", "2a", 0.4519, 0, 0.9593], ["Ag", "4b", 0.2536, 0.2503, 0.0053], ["Ag", "4b", 0.2614, 0.2579, 0.5104], ["Sr", "2a", 0.4834, 0, 0.4771], ["F", "2a", 0.206, 0, 0.3538], ["F", "2a", 0.244, 0, 0.0458], ["F", "2a", 0.7707, 0, 0.6652], ["F", "2a", 0.7948, 0, 0.0317], ["F", "4b", 0.0308, 0.3388, 0.2504], ["F", "4b", 0.1899, 0.1941, 0.6904], ["F", "4b", 0.3473, 0.2757, 0.3433], ["F", "4b", 0.4866, 0.1606, 0.7579]], "relaxed_in": "r²SCAN", "starting_structure": "a calculated one from the Alexandria database"}, "ground_state": {"method": "r²SCAN", "program": "our DFT code", "energy_above_hull_meV_per_atom": 45, "magnetic_order": "antiferromagnetic", "kind_of_order_is_decided_in_this_method": false}, "notes_on_the_results": {"notes": ["The remaining notes are on the crystal's structure and ground state.", "The crystal's relaxation began in space group Im-3 with 20 atoms in the primitive cell, and didn't keep that symmetry.", "The magnetic order is undecided, since the lowest states are too close to rank with confidence.", "Against the structure on which the magnetic orders were first compared, the lowest one's relaxation strains the crystal by up to 5.4% and shifts atoms by up to 0.60 Å."]}, "run_times": {"this_property": ["Our DFT code, r²SCAN single point with Bader charges (40 atoms, 256 k-points, spin-polarised): 7.5 min on 16 vCPUs (Intel Xeon)."]}}